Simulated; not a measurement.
{"formula": "NbO2F", "space_group": "Ima2", "property": "piezoelectric response", "method": {"name": "r²SCAN, from the Berry phases and stresses of strained cells, the Born charges and the vibrations at Γ, at 0 K", "program": "dft", "known_error": "In our tests of r²SCAN on three crystals like wurtzite, d₃₃ was 2 to 20% from the measured one, and a soft crystal's coefficients, or those whose electrons' and atoms' parts largely cancel, can be much further off."}, "notes": ["The coefficients are the independent ones of one domain, in Voigt's notation, with x along a and y in the plane of a and b. e is for a held strain, and d for a free crystal. Both change sign in the inverted crystal.", "The remaining notes are on the crystal's structure and ground state.", "The gap in r²SCAN is typically 20 to 30% too narrow, by our tests."], "caution": "Some of these results are doubtful; see the notes after them.", "structure": {"cell": {"a": 5.625, "b": 5.569, "c": 7.643}, "sites": [["Nb", "4b", 0.25, 0.218, 0], ["O", "4a", 0, 0, 0.0402], ["O", "4b", 0.25, 0.1971, 0.7618], ["F", "4a", 0, 0, 0.4856]], "relaxed_in": "r²SCAN", "starting_structure": "a calculated one from the Alexandria database"}, "values": {"largest_longitudinal_e_C_per_m2": null, "largest_longitudinal_d_pC_per_N": null, "largest_shear_d_pC_per_N": null, "size_of_hydrostatic_d_pC_per_N": null, "largest_longitudinal_g_mV_m_per_N": null, "largest_thickness_coupling_k2_percent": null, "largest_shear_thickness_coupling_k2_percent": null, "largest_clamped_film_e31f_C_per_m2": null, "largest_harvesting_figure_GPa": null, "e_C_per_m2": null, "d_pC_per_N": null}, "ground_state": {"method": "r²SCAN", "program": "dft", "energy_above_hull_meV_per_atom": 37, "magnetic_order": "none"}, "notes_on_the_results": {"notes": ["No reliable coefficients were found. With the atoms free, the lowest eigenvalue of the elastic constants, which counts a shear's constant twice, is −102.1 GPa. That rests on the vibration at 21 cm⁻¹, a small error in which would change it greatly, so the calculation can't tell whether the crystal is mechanically stable. The lowest eigenvalue belongs to the strain ε₅, with x along a and y in the plane of a and b. What the strained cells gave in r²SCAN follows. Those numbers are for a cell that is held in this shape, and don't count as results. Elastic constants, with the atoms free and no field: C₁₁ = 188, C₁₂ = 88.1, C₁₃ = −33.2, C₂₂ = 127, C₂₃ = −62.5, C₃₃ = 103, C₄₄ = 45.4, C₅₅ = −51.1 and C₆₆ = 71.8 GPa. Piezoelectric stress coefficients, with x along a and y in the plane of a and b: e₁₅ = −3.13, e₂₄ = −0.11, e₃₁ = 2.12, e₃₂ = 2.71 and e₃₃ = −4.75 C/m².", "The lowest vibration at Γ, at 21 cm⁻¹, is too near zero to tell whether the crystal would distort.", "The remaining notes are on the crystal's structure and ground state.", "The crystal lies 37 meV per atom above another structure of this formula, one from our own calculations in space group P3_121."]}, "run_times": {"this_property": ["r²SCAN DFPT Γ-point phonons, permittivity and Born charges with their ground state (8 atoms, 5×5×5 k-mesh, further k-points of its own for the field's response): 18 s on 16 vCPUs (AMD EPYC).", "r²SCAN single point with Berry-phase polarisation, 7 runs (8 atoms, 5×5×5 k-mesh): 7 to 16 s each on 4 vCPUs, summing to 90 s.", "Together these used 11 vCPU-minutes."]}}